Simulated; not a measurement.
{"title": "Co-reactant's ligand exchange, on α-cristobalite SiO₂(101) with 4.9 single silanols per nm²: first B(NMe₂)₃ binds at O–H and loses NMe₂ as HNMe₂; and in this step H₂O replaces the grafted group's NMe₂ with OH, releasing HNMe₂", "sort": "co-reactant's ligand exchange", "process": "Steps of this sort occur in a co-reactant's half-cycle of atomic layer deposition. These molecules and this surface are one of many combinations that were calculated for comparison, and need not be a working process.", "equation": "O–B(NMe₂)₂* + H₂O → O–B(NMe₂)(OH)* + HNMe₂", "notation": "A star marks what is bound to the surface. The atoms before a grafted atom count the surface's hydrogens that its ligands have taken, and it may be bonded to more. NMe₂ is dimethylamido.", "surface": "α-cristobalite SiO₂(101) with 4.9 single silanols per nm², carrying the product of O–H* + B(NMe₂)₃ → O–B(NMe₂)₂* + HNMe₂. Its B atom is bonded to one O of the face's own", "molecules": ["B(NMe₂)₃, tris(dimethylamino)borane", "H₂O, water", "HNMe₂, dimethylamine"], "series": [{"series": "on α-cristobalite SiO₂(101) with 4.9 single silanols per nm²: first M(NMe₂)₃ binds at O–H and loses NMe₂ as HNMe₂; and in this step H₂O replaces the grafted group's NMe₂ with OH, releasing HNMe₂", "what_changes": "the central atom M", "here": "B"}, {"series": "on α-cristobalite SiO₂(101) with 4.9 single silanols per nm²: first BL₃ binds at O–H and loses L as HL; and in this step H₂O replaces the grafted group's L with OH, releasing HL", "what_changes": "the ligand L", "here": "NMe₂"}, {"series": "on α-cristobalite SiO₂(101) with 4.9 single silanols per nm²: first B(NMe₂)₃ binds at O–H and loses NMe₂ as HNMe₂; and in this step HY replaces the grafted group's NMe₂ with Y, releasing HNMe₂", "what_changes": "the molecule HY", "here": "H₂O"}, {"series": "on α-cristobalite SiO₂(101) with 4.9 single silanols per nm²: first B(NMe₂)₃ binds at O–H and loses NMe₂ as HNMe₂; and in this step H₂O replaces the grafted group's NMe₂ with OH, releasing HNMe₂, with or without a helper, whose own adsorption counts in energies from the gas", "what_changes": "the helping molecule", "here": "none"}], "method": {"slab": "The slab was cut from the bulk crystal, with two sheets of tetrahedra. Its lowest layers are held at the bulk's places, and their cut bonds are capped with H. Its top was annealed with the learned potential PET-MAD-S 1.6, and r²SCAN+rVV10 then chose among several forms. The cell has r²SCAN+rVV10's own lattice constants. For this record DFT relaxed all but the 40 held atoms of the slab's 130 (BSi₃₂C₄H₂₇N₂O₆₄), in a periodic cell of 12.86 by 12.86 Å at 99° (1.63 nm²) that is 25 Å high. Any DFT that went into making the slab beforehand, as for its lattice constants, was done in our DFT code, another plane-wave PAW code.", "dft": "Plane-wave PAW DFT in VASP 6.6.1, with a cutoff of 500 eV, the Γ point alone, Gaussian smearing of 0.01 eV and a dipole correction. Each gas is one molecule in a box, at the same cutoff. The PAW datasets are VASP's B_GW, C_GW_new, H_GW, N_GW_new, O_GW_new and Si, whose projectors are applied in real space on slabs. Structures were converged on r²SCAN+rVV10's own forces, to 0.03 eV/Å unless a doubt says otherwise, by our optimiser, in which a learned potential only chooses the next point. Each energy is then a single point from a fresh start, with its total moment held at a whole number. Where a closed shell on a slab had orbitals that polarise easily, or a narrow gap, a start with opposed moments was tried too, and a triplet if that won, if the gap was narrow or, in r²SCAN+rVV10, if one atom had filled and empty levels close together. A molecule with a small gap was tried at other total moments. Other methods began from r²SCAN+rVV10's moments, and on a slab kept an open shell's total. The lowest state is given, and that search can miss a lower one. The values in HSE06-D3(BJ), rev-vdW-DF2 and RPBE are such single points on r²SCAN+rVV10's structures, and not those methods' own minima or saddles. RPBE has no dispersion term, so can put a state that dispersion binds, as it does a large adsorbed molecule, far too high. Short launches in RPBE start each run, seed its spins, and print the charges of r²SCAN+rVV10's orbitals, which they then hold still. Their energies and forces, of which VASP can warn, aren't used.", "search": "Paths were searched with the potential PET-MAD (PET-MAD-S 1.6, learned from r²SCAN without spin), with D3(BJ) added. From 6 choices of reacting atoms it relaxed 224 poses with the bonds half made, tried to climb from 32 of them to saddles, and drove the bonds from 20 other starts, and found 46 paths, repeats included. The choices were of these sorts: at the grafted B, with the molecule's hydrogen going straight to the NMe₂; at the grafted B, with the molecule's proton passed on by an OH bonded to one Si. A second learned potential made 148 further searches for saddles and relaxed 200 poses of the adsorbed gas. 8 of the lowest paths were then tried in DFT. The record gives one that runs downhill from the gas if there is one, and otherwise the lowest, preferring those without side reactions. Each saddle has a negative curvature in DFT, and was followed down on both sides. A lower path, or another reaction altogether, may exist. Any barrier between the gas and the path's start wasn't searched for in DFT.", "clusters": "A value “on a cluster” is the slab's in HSE06-D3(BJ), plus the named method's less HSE06-D3(BJ)'s on C2H15BN2O3Si, which is cut from each structure around the reacting atoms, with H on its 6 cut bonds. A gas is its own cluster. Those runs are PySCF's, all-electron and scalar-relativistic (X2C), with density fitting and no counterpoise correction. The functionals are in x2c-TZVPPall with added diffuse functions, and the VV10 and rVV10 terms are evaluated on densities that were converged without them. CCSD(T) is on restricted Hartree–Fock orbitals in x2c-TZVPPall, with a frozen core, and without the empty natural orbitals that MP2 and HSE06 hardly fill. MP2 adds those orbitals and the step to x2c-QZVPPall with diffuse functions, without extrapolating. Whatever the cluster leaves out, such as most of a molecule's binding by dispersion, stays the hybrid's. As a test of the cut, the change from r²SCAN+rVV10 to HSE06-D3(BJ) in the reaction energy differs by 0.00 eV between cluster and slab, or 2% of that value. In six other cases, ωB97M-V's values on a cluster lay a mean 0.07 eV (6%) from its values on the whole slab in our DFT code, mostly binding more, and 0.19 eV (25%) for one adsorption.", "zero_point_terms": "They are harmonic, from the vibrations of 18 atoms at and around the reacting bonds, with all the others held. Each is for r²SCAN+rVV10's own states, and needn't suit a method whose value is between others. DFT's are from central differences of 0.03 Å, which soften the turning of an X–H, so that a free H₂'s or HF's reads up to about 200i cm⁻¹. "}, "known_errors": ["This sort of step missed our check against measurements. Against 4 measured apparent activation energies, of silanes with silica's OH and of water with Al–CH₃, with zero-point terms added, r²SCAN+rVV10 was off by 0.27 eV on average (31% of their mean size), and too low in 2. On the same structures the error was 0.26 eV (30%) in HSE06-D3(BJ), 0.28 eV (33%) in rev-vdW-DF2, 0.48 eV (56%) in RPBE. Of 5 differences over 0.3 eV between those cases, r²SCAN+rVV10 had the right sign in 3, and was off by 0.45 eV (55%) on average. One reference was measured in supercritical CO₂, and one is our slope through two measured rates. No barrier of a metal precursor, or on a nitride, was checked. As a rough test of energies, one molecule's ligand exchanges in r²SCAN+rVV10 released this share of a whole cycle's measured heat, which includes the film's condensation: 72% for Al₂O₃. These checks, and any counts of repeated searches, are from calculations in our DFT code, another code. On our DFT code's structures for 81 cases, VASP's barriers and energies differed from that code's by a mean 0.016 eV in r²SCAN+rVV10 (1.4% of their mean size), by 0.009 eV or less in HSE06-D3(BJ) and RPBE (under 1%), and by 0.031 eV in rev-vdW-DF2 (3%). In the 38 quickest of 64 cases that were repeated whole, r²SCAN+rVV10's values differed by a median 0.013 eV (1%). But three of those searches ended with another path or site, and had values up to fourfold, or 1.5 eV, apart.", "In 97 random steps of this kind, searched with one potential, a second search with twice the tries found a path more than 0.1 eV lower, or one with no barrier, in 16, where barriers averaged 0.9 eV. Three slower ones hadn't ended, and neither search can find a mechanism that wasn't among its routes.", "In our DFT code, a finer k-mesh moved barriers and reaction energies by under 0.01 eV on average (under 1%), and by 0.17 eV at most.", "Energies are electronic ones, extrapolated to no smearing, with no zero-point, thermal or entropy terms and no spin–orbit coupling. They hold for this slab and coverage, and the slab's size wasn't varied for this case."], "doubts": ["Some of these results are doubtful; see the notes after them."], "reacting_bonds": {"site_and_mechanism": "at the grafted B, with the molecule's proton passed on by an OH bonded to one Si", "bonds_to_form": ["B112–O131", "H132–O98", "H101–N114"], "bonds_to_break": ["O131–H132", "O98–H101"], "bonds_free_to_break_or_stay": ["B112–N114"]}, "outcome": "One saddle was found on the path.", "values": [{"quantity": "barrier", "definition": "The energy of the saddle less that of the path's start.", "eV": null}, {"quantity": "saddle's energy from the gas", "definition": "The energy of the saddle less that of the reactants apart. It's negative where the saddle lies below the gas's level.", "eV": null}, {"quantity": "reverse barrier", "definition": "The energy of the saddle less that of the path's end.", "eV": null}, {"quantity": "adsorption energy", "definition": "The energy of the path's start less that of the reactants apart. It's negative where the gas binds, before it reacts. Only places near the reacting sites were searched.", "eV": {"r²SCAN+rVV10": -0.77, "CCSD(T) on a cluster": -0.7, "HSE06-D3(BJ)": -0.74, "rev-vdW-DF2": -0.74, "RPBE": -0.46, "ωB97M-V on a cluster": -0.72}, "agreement": "The slab's 3 methods with dispersion agree on the sign, and span 0.03 eV, or 4% of r²SCAN+rVV10's value. RPBE, without dispersion, has the same sign as r²SCAN+rVV10.", "zero_point_term_to_add_eV": {"r²SCAN+rVV10": 0.1}}, {"quantity": "reaction energy", "definition": "The energy of the products apart less that of the reactants apart. It's negative where the step releases energy. The surface after was relaxed from this path's end, and may not be in its lowest form.", "eV": {"r²SCAN+rVV10": -0.25, "CCSD(T) on a cluster": -0.23, "HSE06-D3(BJ)": -0.25, "rev-vdW-DF2": -0.23, "RPBE": -0.91, "ωB97M-V on a cluster": -0.25}, "agreement": "The slab's 3 methods with dispersion agree on the sign, and span 0.02 eV, or 8% of r²SCAN+rVV10's value. RPBE, without dispersion, has the same sign as r²SCAN+rVV10.", "zero_point_term_to_add_eV": {"r²SCAN+rVV10": 0.06}}, {"quantity": "reaction energy to the lowest product found", "definition": "The same equation's energy, to the lowest product of a separate search over sites and conformers, which a learned potential proposed and DFT relaxed. No path to that product was calculated. This case's series take this value. Its route or site, before it relaxed: at the grafted B, with the molecule's hydrogen going straight to the NMe₂. In it B112 is bonded to O104, O131 and N123; O131 is bonded to H133 and B112.", "eV": {"r²SCAN+rVV10": -0.58, "HSE06-D3(BJ)": -0.55, "rev-vdW-DF2": -0.53, "RPBE": -0.99}, "agreement": "The slab's 3 methods with dispersion agree on the sign, and span 0.05 eV, or 9% of r²SCAN+rVV10's value. RPBE, without dispersion, has the same sign as r²SCAN+rVV10."}, {"quantity": "reaction energy before anything leaves", "definition": "The energy of the path's end less that of the reactants apart.", "eV": {"r²SCAN+rVV10": -0.94, "CCSD(T) on a cluster": -0.93, "HSE06-D3(BJ)": -0.86, "RPBE": -0.67, "ωB97M-V on a cluster": -0.91}, "zero_point_term_to_add_eV": {"r²SCAN+rVV10": 0.17}}, {"quantity": "desorption energy of what leaves", "definition": "The energy of the products apart less that of the path's end. It includes the surface's relaxation afterwards, and no barrier to it was searched for.", "eV": {"r²SCAN+rVV10": 0.7, "CCSD(T) on a cluster": 0.7, "HSE06-D3(BJ)": 0.61, "rev-vdW-DF2": 0.63, "RPBE": -0.24, "ωB97M-V on a cluster": 0.66}, "agreement": "The slab's 3 methods with dispersion agree on the sign, and span 0.09 eV, or 13% of r²SCAN+rVV10's value. RPBE, without dispersion, has the opposite sign to r²SCAN+rVV10.", "zero_point_term_to_add_eV": {"r²SCAN+rVV10": -0.1}}], "notes": ["No rate is given, since the barrier or the vibrations that were calculated don't support one.", "HSE06-D3(BJ)'s exact exchange is on VASP's coarser grid (PRECFOCK = Fast). "], "states": {"about": "All of these are r²SCAN+rVV10's, unless a key names another method. An atom's number is its place in the cell, and a bonded neighbour is any atom within about 1.3 times the sum of the covalent radii, which at a saddle can be a mere contact. Energies count from the surface before the step, with any arriving gas far away. An imaginary wavenumber is from DFT's curvature along a direction that the optimiser's model gave, so its size is roughly a lower limit. Stiff vibrations are the harmonic ones above 1300 cm⁻¹, of the atoms around the reacting bonds alone. A slab's gap and edges are those of the whole thin slab at its k-points, surface states and underside included, so they aren't the material's own. Where a molecule has no bound empty level, its LUMO is a state of its box. The dipole is the whole cell's, and is positive where its positive end is on top. Bader's charges are from VASP's smooth valence density, in basins that critic2 found, and in tests lay up to 0.23 e from those of our DFT code (about 6% of Si's, and 10% of H's). ", "in_order": [{"state": "the surface before the step", "is": "a minimum", "lengths_Å": {"H101–N114": 1.8, "O98–H101": 0.99, "B112–N114": 1.44}, "bonded_neighbours_Å": {"O98": "H101 0.99, Si74 1.61", "H101": "O98 0.99", "B112": "O104 1.39, N114 1.44, N123 1.44", "N114": "B112 1.44, C115 1.46, C113 1.46"}, "bader_charges_e": {"O98": -1.5, "H101": 0.66, "B112": 2.28, "N114": -1.55}, "gap_eV": {"r²SCAN+rVV10": 4.63, "HSE06-D3(BJ)": 5.4}, "band_edges_from_the_vacuum_eV": {"r²SCAN+rVV10": {"highest_filled": -5.6, "lowest_empty": -0.97}, "HSE06-D3(BJ)": {"highest_filled": -6.25}}, "dipole_e_Å": 0.48}, {"state": "the arriving gas", "is": "a molecule of H₂O", "lengths_Å": {"O131–H132": 0.96}, "stiff_vibrations_per_cm": [1629, 3778, 3882], "bonded_neighbours_Å": {"O131": "H132 0.96, H133 0.96", "H132": "O131 0.96"}, "bader_charges_e": {"O131": -1.25, "H132": 0.62}, "homo_lumo_gap_eV": {"r²SCAN+rVV10": 7.19, "HSE06-D3(BJ)": 7.95}}, {"state": "the path's start", "is": "a minimum", "energy_eV": -0.77, "lengths_Å": {"B112–O131": 4.58, "H132–O98": 1.73, "H101–N114": 1.77, "O131–H132": 0.99, "O98–H101": 1.0, "B112–N114": 1.46}, "bonded_neighbours_Å": {"O98": "H101 1.00, Si74 1.63", "H101": "O98 1.00", "B112": "O104 1.39, N123 1.41, N114 1.46", "N114": "C115 1.45, C113 1.46, B112 1.46", "O131": "H133 0.96, H132 0.99", "H132": "O131 0.99"}, "bader_charges_e": {"O98": -1.5, "H101": 0.66, "B112": 2.29, "N114": -1.54, "O131": -1.33, "H132": 0.69, "sum over the atoms from the gas": 0.02}, "gap_eV": {"r²SCAN+rVV10": 4.4, "HSE06-D3(BJ)": 5.11}, "dipole_e_Å": 0.63}, {"state": "the saddle", "is": "a saddle", "energy_eV": 0.08, "lengths_Å": {"B112–O131": 2.26, "H132–O98": 1.28, "H101–N114": 1.06, "O131–H132": 1.14, "O98–H101": 1.71, "B112–N114": 1.57}, "angles_deg": {"H132–O131–B112": 95, "N114–B112–O131": 88, "O131–H132–O98": 169, "H101–O98–H132": 78, "O98–H101–N114": 152, "B112–N114–H101": 101}, "bonded_neighbours_Å": {"O98": "Si74 1.59", "H101": "N114 1.06", "B112": "O104 1.36, N123 1.40, N114 1.57", "N114": "H101 1.06, C113 1.49, C115 1.49, B112 1.57", "O131": "H133 0.96, H132 1.14", "H132": "O131 1.14"}, "bader_charges_e": {"O98": -1.52, "H101": 0.56, "B112": 2.29, "N114": -1.4, "O131": -1.28, "H132": 0.66}, "gap_eV": {"r²SCAN+rVV10": 5.06, "HSE06-D3(BJ)": 5.63}, "dipole_e_Å": 1.08}, {"state": "the path's end", "is": "a minimum", "energy_eV": -0.94, "lengths_Å": {"B112–O131": 1.47, "H132–O98": 0.99, "O131–H132": 1.65, "O98–H101": 3.19, "B112–N114": 1.73}, "bonded_neighbours_Å": {"O98": "H132 0.99, Si74 1.61", "H101": "N114 1.02", "B112": "O104 1.43, O131 1.47, N123 1.48, N114 1.73", "O131": "H133 0.96, B112 1.47", "H132": "O98 0.99"}, "bader_charges_e": {"O98": -1.52, "H101": 0.47, "B112": 2.34, "N114": -1.27, "O131": -1.41, "H132": 0.69}, "gap_eV": {"r²SCAN+rVV10": 3.86, "HSE06-D3(BJ)": 4.59}, "dipole_e_Å": 0.7}, {"state": "the surface after the step", "is": "a minimum", "lengths_Å": {"B112–O131": 1.4, "H132–O98": 0.97, "O131–H132": 1.9}, "stiff_vibrations_per_cm": [1317, 1482, 3631, 3821], "bonded_neighbours_Å": {"O98": "H132 0.97, Si74 1.61", "B112": "O104 1.38, O131 1.40, N123 1.40", "O131": "H133 0.96, B112 1.40", "H132": "O98 0.97"}, "bader_charges_e": {"O98": -1.5, "B112": 2.33, "O131": -1.45, "H132": 0.69}, "gap_eV": {"r²SCAN+rVV10": 4.99, "HSE06-D3(BJ)": 5.73}, "band_edges_from_the_vacuum_eV": {"r²SCAN+rVV10": {"highest_filled": -5.95, "lowest_empty": -0.96}, "HSE06-D3(BJ)": {"highest_filled": -6.66, "lowest_empty": -0.93}}, "dipole_e_Å": 0.54}, {"state": "the leaving gas", "is": "a molecule of C₂H₇N", "lengths_Å": {"H101–N114": 1.01}, "bonded_neighbours_Å": {"H101": "N114 1.01", "N114": "H101 1.01, C115 1.45, C113 1.45"}, "bader_charges_e": {"H101": 0.4, "N114": -1.14}, "homo_lumo_gap_eV": {"r²SCAN+rVV10": 5.13, "HSE06-D3(BJ)": 5.61}}]}, "structures": {"about": "Positions in Å of the reacting groups and the atoms that hold them, with the vacuum along +z. The slab is periodic in its plane, so two bonded atoms may be printed a cell apart. The minima and saddles are r²SCAN+rVV10's.", "the path's start": "Si74 1.22 10.57 12.40; O98 1.16 11.18 13.91; H101 1.97 11.21 14.50; O104 4.76 11.78 14.29; B112 4.03 12.15 15.41; C113 3.39 9.73 15.77; N114 3.08 11.16 15.87; C115 2.07 11.43 16.89; H116 3.79 9.35 16.72; H117 2.48 9.16 15.54; H118 4.11 9.56 14.99; H119 1.81 12.48 16.90; H120 2.41 11.14 17.90; H121 1.17 10.84 16.67; N123 4.19 13.42 16.02; O131 -0.47 12.95 15.14; H132 0.00 12.23 14.65; H133 -0.50 12.67 16.05", "the saddle": "Si74 1.25 10.65 12.52; O98 1.50 11.07 14.03; H101 2.80 10.60 15.03; O104 4.74 11.84 14.28; B112 4.26 11.95 15.55; C113 4.27 9.51 16.03; N114 3.39 10.69 15.91; C115 2.38 10.67 17.00; H116 4.84 9.58 16.96; H117 3.67 8.60 16.03; H118 4.94 9.48 15.18; H119 1.99 11.67 17.20; H120 2.82 10.28 17.91; H121 1.56 10.03 16.68; N123 4.87 12.75 16.53; O131 2.34 13.05 15.11; H132 1.85 12.19 14.55; H133 1.87 13.13 15.95", "the path's end": "Si74 1.16 10.58 12.42; O98 1.09 11.08 13.95; H101 3.76 9.80 15.14; O104 4.87 11.70 14.23; B112 4.22 11.96 15.48; C113 5.30 9.76 16.47; N114 4.01 10.32 15.99; C115 2.95 10.13 17.00; H116 5.58 10.30 17.37; H117 5.20 8.69 16.66; H118 6.05 9.93 15.70; H119 1.99 10.38 16.57; H120 3.17 10.78 17.85; H121 2.93 9.09 17.35; N123 5.01 12.68 16.51; O131 2.86 12.48 15.28; H132 1.79 11.61 14.38; H133 2.48 12.77 16.12"}, "notes_on_the_results": {"doubts": ["Another proposed path, which might be lower, came to nothing in DFT. Its hardest step came after the ligand was freed."]}, "run_times": ["search for the lowest product with the learned potential PET-MAD and D3(BJ), 2 runs (133 to 140 atoms): 730 to 1,090 s each on 16 vCPUs (AMD EPYC).", "first guesses at the step's saddles with the learned potential PET-MAD and D3(BJ), 2 runs (133 to 140 atoms): 628 to 661 s each on 16 vCPUs (AMD EPYC).", "relaxations with a learned potential, and not DFT, 3 runs (123 to 133 atoms): 44 to 59 s each on one shared H100.", "checks of the proposed structures with the learned potential PET-MAD and D3(BJ), 3 runs (133 to 140 atoms): 57 to 240 s each on 8 vCPUs (AMD EPYC, Intel Xeon).", "search for the step's paths with the learned potential PET-MAD and D3(BJ) (133 atoms): 8,372 s on 16 vCPUs (AMD EPYC).", "searches for saddles and their ends with a learned potential, and not DFT, 3 runs (133 atoms): 42 to 351 s each on one shared H100.", "single points of a molecule or a capped cluster in HSE06-D3(BJ), ωB97M-V, r²SCAN+rVV10, in a triple-zeta basis, in PySCF, 7 runs (3 to 24 atoms): 15 to 181 s each on 8 vCPUs (AMD EPYC).", "CCSD(T) of a molecule or a capped cluster in a triple-zeta basis, with MP2 in a quadruple-zeta one, in PySCF, 4 runs (21 to 24 atoms): 340 to 964 s each on 16 vCPUs (AMD EPYC, Intel Xeon).", "CCSD(T) of a molecule or a capped cluster in a triple-zeta basis, with MP2 in a quadruple-zeta one, in PySCF, 3 runs (3 to 14 atoms): 9 to 140 s each on 8 vCPUs (AMD EPYC, Intel Xeon)."]}